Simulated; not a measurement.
{"formula": "Y2PtAl3", "space_group": "R-3m", "property": "plasma frequency and Fermi velocity", "method": {"name": "r²SCAN", "program": "The DFT code and BoltzTraP2 26.3.1", "known_error": "In our tests on 28 metals, its plasma frequencies missed the measured ones by 13% in the median and were mostly too high, most of all in the magnets Fe and FeSn, at 1.7 and 2.6 times the measured."}, "notes": ["BoltzTraP2 interpolated the bands from 189 irreducible k-points. The sums over the Fermi surface are at 300 K, without spin–orbit coupling. The plasma frequency is Drude's, unscreened. All electrons are taken to have one mean free path λ, which isn't calculated. Correlations that make electrons heavier are left out."], "values": {"plasma_frequency_eV": 4.1, "rms_fermi_velocity_1e5_m_per_s": 4.88, "resistivity_times_mean_free_path_1e-16_ohm_m2": 15.5, "lowest_plasma_frequency_eV": 3.92, "highest_plasma_frequency_eV": 4.42, "resistivity_times_mean_free_path_along_best_axis_1e-16_ohm_m2": 13.1, "resistivity_times_mean_free_path_along_worst_axis_1e-16_ohm_m2": 17.1}, "structure": {"cell": {"a": 5.51, "c": 13.211}, "sites": [["Y", "6c", 0, 0, 0.3748], ["Pt", "3a", 0, 0, 0], ["Al", "9d", 0.5, 0, 0.5]], "relaxed_in": "r²SCAN", "starting_structure": "a calculated one from the Alexandria database"}, "ground_state": {"method": "r²SCAN", "program": "dft", "energy_above_hull_meV_per_atom": 48, "magnetic_order": "none"}, "notes_on_the_results": {"notes": ["The plasma frequency is 3.92 eV in the ab plane and 4.42 along c, with a root mean square of 4.10. On their own k-mesh, these sums have 0.52 states per eV and atom at the Fermi level.", "The resistivity times λ is 17.1 × 10⁻¹⁶ Ω m² in the ab plane and 13.1 along c, with a harmonic mean of 15.5."]}, "run_times": {"this_property": ["r²SCAN single point with band energies, 2 runs (6 atoms, 7×7×7 k-mesh): 8 s (bands at 85 k-points) and 9 s (bands at 189 k-points) on 4 vCPUs (AMD EPYC).", "r²SCAN single point with band energies (6 atoms, 7×7×7 k-mesh, bands at 320 k-points): 6 s on 16 vCPUs (AMD EPYC).", "BoltzTraP2, band interpolation and Boltzmann transport, 2 runs (6 atoms, 5 bands): 6 s (85 irreducible k-points) and 6 s (189 irreducible k-points) on 4 vCPUs (AMD EPYC).", "Together these used 3.5 vCPU-minutes."]}}